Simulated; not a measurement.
{"formula": "Nb2PtSn", "space_group": "P4/mmm", "property": "orbital make-up of the electronic states", "method": {"name": "r²SCAN, with Löwdin's projections of the states", "program": "our DFT code", "known_error": "In our tests on 61 crystals, our DFT code and VASP agreed within 0.05 eV on a centre and 1 point on a share nine times in ten, but another choice of orbitals often changes a share by 10 to 60% of itself, and typically moves a centre by 0.1 eV, or by 0.3 for an early metal's d and 0.7 for a metal's p."}, "notes": ["Our DFT code projects the states on free atoms' orbitals, made orthogonal by Löwdin's method, and our own script averages over energy, so counts and shares are approximate.", "A shell's centre is the mean energy of the middle 80% of its filled states, over all its element's atoms, and its marks are the means around their 10% and 90% points. Its count includes its share of the bonds, so a formally empty shell has one too.", "Energies are from the Fermi level, and states are counted down to −12 eV, or −17 for Nb 4d, Sn 5s and Sn 5p. A shell may have gaps between its marks, so its centre is a mean and needn't be a level. Weight in a distant band can pull a mark far out, and the centre too.", "Densities of states are of both spins, and are converged to about 5%, except beside narrow peaks and in dips. Those at the Fermi level are averaged over about 0.1 eV, so beside a steep edge they take in its tail.", "The rest of the states lies in shells that aren't named, such as most elements' outer s, or in no orbital, as between the atoms. Most metals' empty p shells aren't projected on, so their neighbours' counts and shares take in part of that weight.", "These states are calculated without spin–orbit coupling, which would split Pt 5d and Sn 5p."], "structure": {"cell": {"a": 3.993, "c": 4.45}, "sites": [["Nb", "2e", 0, 0.5, 0.5], ["Pt", "1a", 0, 0, 0], ["Sn", "1c", 0.5, 0.5, 0]], "relaxed_in": "r²SCAN", "starting_structure": "a calculated one from the Alexandria database"}, "values": {"filled_shells": {"Nb 4d": {"electrons_per_atom": 4.3, "centre_eV": -2.31, "lower_mark_eV": -5.3, "upper_mark_eV": -0.4}, "Pt 5d": {"electrons_per_atom": 8.9, "centre_eV": -3.78, "lower_mark_eV": -5.1, "upper_mark_eV": -1.6}, "Sn 5s": {"electrons_per_atom": 1.2, "centre_eV": -8.76, "lower_mark_eV": -10.0, "upper_mark_eV": -3.9}, "Sn 5p": {"electrons_per_atom": 2.8, "centre_eV": -3.95, "lower_mark_eV": -6.2, "upper_mark_eV": -1.2}}, "states_at_the_fermi_level_per_eV_per_atom": 0.67, "mean_states_per_eV_per_atom_in_ranges_from_the_fermi_level": {"−1.5 to 0 eV": 0.78, "−0.3 to 0 eV": 0.77, "0 to 0.3 eV": 0.54, "0 to 1.5 eV": 0.57}, "shares_at_the_fermi_level_percent": {"Nb 4d": 67, "Pt 5d": 16, "Sn 5p": 7, "the rest": 11}, "states_at_the_fermi_level_per_eV_per_atom_of_its_element": {"Nb 4d": 0.89, "Pt 5d": 0.42, "Sn 5s": 0.008, "Sn 5p": 0.18}}, "ground_state": {"method": "r²SCAN", "program": "our DFT code", "energy_above_hull_meV_per_atom": 72, "magnetic_order": "none"}, "notes_on_the_results": {"notes": ["Within 1.5 eV of the Fermi level the density of states, per eV and atom and averaged over about 0.1 eV, is highest (1.21) at the upper end of that range. Within 1.5 eV of the Fermi level it is lowest (0.35) at +0.40 eV."]}, "run_times": {"this_property": ["Our DFT code, r²SCAN single point with density of states (4 atoms, 648 k-points, 4,335-point k-mesh for the density of states): 18 s on 4 vCPUs (AMD EPYC)."]}}